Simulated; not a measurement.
{"formula": "Mn3Sn2", "space_group": "Pnma", "property": "dilute substitutional solute", "of": {"solute": "Cu"}, "method": {"name": "r²SCAN supercell, relaxed in a fixed cell and corrected for its strain", "program": "dft", "known_error": "In pure non-magnetic metals, plain r²SCAN missed 22 measured heats of solution by 0.13 eV on average and up to 0.5, 32 changes of volume by 0.6 Å³ and up to 3.8, with transition metals' the worst, and 18 bindings with a vacancy by 0.07 eV and up to 0.2, and all three heats at saturation were 0.3 to 0.7 eV too high; no compound was checked; no magnet was checked in this functional."}, "notes": ["One atom of Cu took the place of one of Mn or Sn in a ferromagnetic supercell of 60 atoms that repeats every 9.4 Å, and the atoms were relaxed in the fixed cell. Each of four unlike sites was calculated.", "An element's sites are numbered in the order in which the structure lists them.", "The values leave out spin–orbit coupling.", "The remaining notes are on the crystal's structure and ground state.", "r²SCAN can give a metal moments that are too large, or that the real one lacks, and can choose the wrong order.", "r²SCAN's large moments on Mn made several metals' volumes over 5% too large in our tests."], "caution": "The crystal's structure or ground state is in some doubt; see the notes after the results.", "structure": {"cell": {"a": 7.609, "b": 5.597, "c": 8.669}, "sites": [["Mn", "4c", 0.0892, 0.25, 0.1209], ["Mn", "8d", 0.2339, 0.5074, 0.8691], ["Sn", "4c", 0.4019, 0.25, 0.6408], ["Sn", "4c", 0.4388, 0.25, 0.0954]], "relaxed_in": "r²SCAN", "starting_structure": "a calculated one from the Materials Project"}, "values": {"replaces": "Mn", "site": ["Mn", "4c", 0.0892, 0.25, 0.1209], "heat_of_solution_from_its_element_eV": 0.03, "chemical_potential_of_the_replaced_atom_for_that_heat_from_its_element_eV": -0.1, "heat_of_solution_at_saturation_eV": 0.19, "change_of_volume_Å3_per_solute_atom": -1.2}, "ground_state": {"method": "r²SCAN", "program": "dft", "energy_above_hull_meV_per_atom": 0, "magnetic_order": "ferromagnetic", "kind_of_order_is_decided_in_this_method": false}, "notes_on_the_results": {"notes": ["Its heat of solution on Mn1 is 0.03 eV, counted from fcc Cu (space group Fm-3m). That is for the growth of the host that favours the solute most, with a chemical potential, counted from the element at 0 K, of −0.10 eV for Mn, in equilibrium with elemental Sn. The heat would be 0.24 eV on Mn2, 0.98 eV on Sn1 and 1.10 eV on Sn2, in the growth that favours each. So those differences needn't be site preferences. The Cu prefers the site of Mn1 to that of Sn1 by 1.03 eV where the host is grown poorest in Mn, and the site of Mn1 to that of Sn1 by 0.90 eV where it is poorest in Sn. At saturation the heat on Mn1 is 0.19 eV, with chemical potentials, counted from the elements at 0 K, of −0.16 eV for Cu and −0.10 eV for Mn, in equilibrium with elemental Sn and solid MnCuSn from our own calculations. That heat depends on how stable solid MnCuSn really is, for which only a predicted structure was used. The higher the heat at saturation, the less dissolves.", "With the Cu on Mn1, relaxing moves the nearest atoms: 5 Sn by under 0.01 Å on average; 6 Mn by 0.02 Å inwards. The Cu ends 0.06 Å off the site, and as nearest neighbours has 5 Sn at 2.65 to 2.83 Å and 6 Mn at 2.80 to 2.86 Å. By the cell's stress and the host's bulk modulus, each atom of Cu would shrink the crystal by 1.2 Å³, or 6% of a mean atom's volume. The Cu has next to no moment. It changes the crystal's net moment by −3.04 μB.", "On Mn2 the Cu would change the volume by −3.4 Å³, has next to no moment, and has 5 Mn at 2.73 to 2.86 Å and 6 Sn at 2.73 to 3.09 Å. On Sn1 it would change the volume by −3.5 Å³, has a moment of 0.14 μB along the host's, and has 9 Mn at 2.50 to 2.83 Å. On Sn2 it would change the volume by −0.2 Å³, has next to no moment, and has 8 Mn at 2.52 to 2.92 Å.", "No site between the atoms was calculated. Each cell was relaxed again after the Cu had been pushed 0.3 Å off its place, so that no symmetry could hold it. That gained no more than 0.02 eV. A lower form may still have been missed. Zero-point motion and the entropy of vibrations are left out.", "The remaining notes are on the crystal's structure and ground state.", "Learned potentials relaxed some other structures of this formula and put them higher, and DFT didn't calculate them, so one may still be lower.", "The magnetic order is undecided, since the lowest states are too close to rank with confidence."]}, "run_times": {"this_property": ["Choice of a supercell: 3 s on 16 vCPUs (AMD EPYC).", "r²SCAN single point (20 atoms, 420 k-points, spin-polarised): 4.6 min on 16 vCPUs (AMD EPYC).", "r²SCAN single point, 14 runs (spin-polarised): from 2.1 min (60 atoms, 18 k-points) to 13 min (60 atoms, 140 k-points) on 16 vCPUs (AMD EPYC), summing to 76 min.", "r²SCAN relaxation in a fixed cell, 12 runs (60 atoms, 18 k-points, spin-polarised): from 2.7 min to 3.9 min (both of those: 4 steps) on 16 vCPUs (AMD EPYC), summing to 40 min.", "Together these used 32 vCPU-hours.", "Its runs, timed or not, include those on the perfect crystal, but not any shared ones behind its elements' energies and its competing phases."]}}